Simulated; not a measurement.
{"formula": "Tb2O3", "space_group": "Ia-3", "property": "infrared spectrum", "method": {"name": "r²SCAN, from the harmonic vibrations at Γ and the Born charges", "program": "our DFT code", "known_error": "In our tests of r²SCAN on 200 measured infrared and Raman lines of 41 crystals, half of the frequencies were within 1.6% and nine in ten within 7%, soft ones worst, but no intensity was compared with a measurement; none of those tests used our PAW files with 4f in the core."}, "notes": ["By symmetry, the optical modes are 4Ag + 4Eg + 14Tg, seen in Raman spectra alone; 16Tu, seen in infrared spectra alone; and 5Au + 5Eu, seen in neither.", "Only a few kinds of bond are examined in naming a mode's motion, so it may also stretch others.", "The lines are at their harmonic, transverse frequencies. Stability away from Γ wasn't calculated. Intensities are areas, averaged over directions and for a mole of the formula as it's written. A relative one has the largest as 100, and is null where symmetry forbids the line. Only the main shares of the kinetic energy are given.", "The remaining notes are on the crystal's structure and ground state.", "Tb is calculated as trivalent, with its 4f electrons held in the core, so their moment and levels are left out. Its PAW file is pslibrary's, regenerated with an added f projector that was set by agreement with VASP.", "Tb's filled 4f level can really lie above the anions' bands, and narrow the gap greatly.", "The gap in r²SCAN is usually too narrow, unless a real 4f level lies inside it."], "caution": "The crystal's structure or ground state is in some doubt; see the notes after the results.", "values": {"infrared_active_lines": 16, "strongest_line_cm-1": 276, "its_intensity_km_per_mol": 1705, "total_intensity_km_per_mol": 3960, "highest_polar_longitudinal_frequency_cm-1": 601, "lines": [{"frequency_cm-1": 82, "symmetry": "Au", "relative_intensity": null, "raman_active": false, "kinetic_energy": "Tb 96%"}, {"frequency_cm-1": 89, "symmetry": "Tu", "relative_intensity": 0, "raman_active": false, "kinetic_energy": "Tb 94%"}, {"frequency_cm-1": 97, "symmetry": "Eu", "relative_intensity": null, "raman_active": false, "kinetic_energy": "Tb 96%"}, {"frequency_cm-1": 98, "symmetry": "Tg", "relative_intensity": null, "raman_active": true, "kinetic_energy": "Tb 95%"}, {"frequency_cm-1": 102, "symmetry": "Tg", "relative_intensity": null, "raman_active": true, "kinetic_energy": "Tb 96%"}, {"frequency_cm-1": 116, "symmetry": "Tu", "relative_intensity": 0, "raman_active": false, "kinetic_energy": "Tb 97%"}, {"frequency_cm-1": 120, "symmetry": "Ag", "relative_intensity": null, "raman_active": true, "kinetic_energy": "Tb 95%"}, {"frequency_cm-1": 127, "symmetry": "Tu", "relative_intensity": 0, "raman_active": false, "kinetic_energy": "Tb 97%"}, {"frequency_cm-1": 134, "symmetry": "Tu", "relative_intensity": 0, "raman_active": false, "kinetic_energy": "Tb 98%"}, {"frequency_cm-1": 138, "symmetry": "Tg", "relative_intensity": null, "raman_active": true, "kinetic_energy": "Tb 97%"}, {"frequency_cm-1": 147, "symmetry": "Tu", "relative_intensity": 0, "raman_active": false, "kinetic_energy": "Tb 97%"}, {"frequency_cm-1": 149, "symmetry": "Eg", "relative_intensity": null, "raman_active": true, "kinetic_energy": "Tb 96%"}, {"frequency_cm-1": 176, "symmetry": "Au", "relative_intensity": null, "raman_active": false, "kinetic_energy": "Tb 95%"}, {"frequency_cm-1": 179, "symmetry": "Tg", "relative_intensity": null, "raman_active": true, "kinetic_energy": "Tb 95%"}, {"frequency_cm-1": 183, "symmetry": "Eu", "relative_intensity": null, "raman_active": false, "kinetic_energy": "Tb 96%"}, {"frequency_cm-1": 184, "symmetry": "Tu", "relative_intensity": 0, "raman_active": false, "kinetic_energy": "Tb 94%"}, {"frequency_cm-1": 185, "symmetry": "Tg", "relative_intensity": null, "raman_active": true, "kinetic_energy": "Tb 96%"}, {"frequency_cm-1": 224, "symmetry": "Tu", "relative_intensity": 0, "raman_active": false, "kinetic_energy": "Tb 99%"}, {"frequency_cm-1": 276, "symmetry": "Tu", "relative_intensity": 100, "raman_active": false, "kinetic_energy": "O 89%", "motion": "stretches Tb–O"}, {"frequency_cm-1": 300, "symmetry": "Au", "relative_intensity": null, "raman_active": false, "kinetic_energy": "O 96%", "motion": "stretches Tb–O"}, {"frequency_cm-1": 306, "symmetry": "Tu", "relative_intensity": 21, "raman_active": false, "kinetic_energy": "O 93%", "motion": "stretches Tb–O"}, {"frequency_cm-1": 312, "symmetry": "Tg", "relative_intensity": null, "raman_active": true, "kinetic_energy": "O 96%", "motion": "stretches Tb–O"}, {"frequency_cm-1": 317, "symmetry": "Tg", "relative_intensity": null, "raman_active": true, "kinetic_energy": "O 98%", "motion": "stretches Tb–O"}, {"frequency_cm-1": 322, "symmetry": "Tu", "relative_intensity": 21, "raman_active": false, "kinetic_energy": "O 95%", "motion": "stretches Tb–O"}, {"frequency_cm-1": 328, "symmetry": "Eg", "relative_intensity": null, "raman_active": true, "kinetic_energy": "O 99%", "motion": "stretches Tb–O"}, {"frequency_cm-1": 345, "symmetry": "Eu", "relative_intensity": null, "raman_active": false, "kinetic_energy": "O 98%", "motion": "stretches Tb–O"}, {"frequency_cm-1": 345, "symmetry": "Tu", "relative_intensity": 4, "raman_active": false, "kinetic_energy": "O 98%", "motion": "stretches Tb–O"}, {"frequency_cm-1": 349, "symmetry": "Tg", "relative_intensity": null, "raman_active": true, "kinetic_energy": "O 98%", "motion": "stretches Tb–O"}, {"frequency_cm-1": 355, "symmetry": "Tu", "relative_intensity": 70, "raman_active": false, "kinetic_energy": "O 94%", "motion": "stretches Tb–O"}, {"frequency_cm-1": 362, "symmetry": "Ag", "relative_intensity": null, "raman_active": true, "kinetic_energy": "O 97%", "motion": "stretches Tb–O"}, {"frequency_cm-1": 380, "symmetry": "Tg", "relative_intensity": null, "raman_active": true, "kinetic_energy": "O 96%", "motion": "stretches Tb–O"}, {"frequency_cm-1": 385, "symmetry": "Eg", "relative_intensity": null, "raman_active": true, "kinetic_energy": "O 97%", "motion": "stretches Tb–O"}, {"frequency_cm-1": 387, "symmetry": "Eu", "relative_intensity": null, "raman_active": false, "kinetic_energy": "O 96%", "motion": "stretches Tb–O"}, {"frequency_cm-1": 392, "symmetry": "Tg", "relative_intensity": null, "raman_active": true, "kinetic_energy": "O 97%", "motion": "stretches Tb–O"}, {"frequency_cm-1": 402, "symmetry": "Tu", "relative_intensity": 4, "raman_active": false, "kinetic_energy": "O 99%", "motion": "stretches Tb–O"}, {"frequency_cm-1": 417, "symmetry": "Ag", "relative_intensity": null, "raman_active": true, "kinetic_energy": "O 97%", "motion": "stretches Tb–O"}, {"frequency_cm-1": 431, "symmetry": "Tg", "relative_intensity": null, "raman_active": true, "kinetic_energy": "O 98%", "motion": "stretches Tb–O"}, {"frequency_cm-1": 438, "symmetry": "Au", "relative_intensity": null, "raman_active": false, "kinetic_energy": "O 97%", "motion": "stretches Tb–O"}, {"frequency_cm-1": 450, "symmetry": "Tu", "relative_intensity": 3, "raman_active": false, "kinetic_energy": "O 99%", "motion": "stretches Tb–O"}, {"frequency_cm-1": 465, "symmetry": "Tg", "relative_intensity": null, "raman_active": true, "kinetic_energy": "O 99%", "motion": "stretches Tb–O"}, {"frequency_cm-1": 476, "symmetry": "Tu", "relative_intensity": 0, "raman_active": false, "kinetic_energy": "O 99%", "motion": "stretches Tb–O"}, {"frequency_cm-1": 504, "symmetry": "Au", "relative_intensity": null, "raman_active": false, "kinetic_energy": "O 98%", "motion": "stretches Tb–O"}, {"frequency_cm-1": 528, "symmetry": "Tg", "relative_intensity": null, "raman_active": true, "kinetic_energy": "O 97%", "motion": "stretches Tb–O"}, {"frequency_cm-1": 552, "symmetry": "Tu", "relative_intensity": 8, "raman_active": false, "kinetic_energy": "O 97%", "motion": "stretches Tb–O"}, {"frequency_cm-1": 565, "symmetry": "Ag", "relative_intensity": null, "raman_active": true, "kinetic_energy": "O 100%", "motion": "stretches Tb–O"}, {"frequency_cm-1": 572, "symmetry": "Eg", "relative_intensity": null, "raman_active": true, "kinetic_energy": "O 100%", "motion": "stretches Tb–O"}, {"frequency_cm-1": 581, "symmetry": "Eu", "relative_intensity": null, "raman_active": false, "kinetic_energy": "O 97%", "motion": "stretches Tb–O"}, {"frequency_cm-1": 589, "symmetry": "Tg", "relative_intensity": null, "raman_active": true, "kinetic_energy": "O 98%", "motion": "stretches Tb–O"}]}, "structure": {"cell": {"a": 10.676}, "sites": [["Tb", "8a", 0, 0, 0], ["Tb", "24d", 0.2822, 0, 0.25], ["O", "48e", 0.0989, 0.141, 0.6294]], "relaxed_in": "r²SCAN", "starting_structure": "a calculated one from the Materials Project"}, "measured": ["The measured highest Raman-active phonon that isn't an LO mode is 576 cm⁻¹, at room temperature, by Raman scattering, on fragments of single crystals (Ibáñez et al., arXiv:2005.12956, 2020).", "A measured frequency includes anharmonicity, which a harmonic one leaves out, and a mode that the measurement doesn't see can lie higher."], "ground_state": {"method": "r²SCAN", "program": "our DFT code", "energy_above_hull_meV_per_atom": 0, "magnetic_order_without_4f_moments": "none"}, "notes_on_the_results": {"notes": ["The Born charges, as means over directions and each element's atoms, are 3.73 for Tb and −2.49 for O. A line's dipole needn't follow from the mean Born charges, since their principal values run from 2.91 to 4.34 for Tb. A flat surface's strongest phonon polariton, at which the permittivity is −1, lies at 510 cm⁻¹, and most of its motion is that of lines of higher frequency than the one at 276 cm⁻¹.", "The remaining notes are on the crystal's structure and ground state.", "Only estimates put some other structures of this formula higher, so one may still be lower. They rest partly on a stored DFT result in VASP's r²SCAN+rVV10, shifted by a fit to the scale of our DFT code's r²SCAN, and partly on a structure that a learned potential relaxed, and DFT didn't."]}, "run_times": {"this_property": ["Our DFT code, r²SCAN DFPT Γ-point phonons, permittivity and Born charges with their ground state (40 atoms, 3×3×3 k-mesh): 5.2 min on 16 vCPUs (AMD EPYC)."]}}